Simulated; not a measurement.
{"formula": "CeZn", "space_group": "Pm-3m", "property": "a calculation that gave no result", "of": {"calculation": "magnetocrystalline anisotropy", "settings": {"functional": "r2SCAN", "self-consistent": false}}, "method": {"name": "magnetocrystalline anisotropy, for the crystal as relaxed in r²SCAN", "program": "dft"}, "notes": ["The remaining notes are on the crystal's structure and ground state.", "A real form can lie above another if it is made at high pressure or temperature. DFT can also misrank two forms, as r²SCAN puts rutile above anatase, and hcp Co above bcc.", "r²SCAN leaves the 4f electron of trivalent Ce at the Fermi level, which can make an insulator a metal. A partly filled 4f shell has several states in r²SCAN, and a calculation can end in one that is up to 0.1 eV per atom above the lowest.", "r²SCAN can give a metal moments that are too large, or that the real one lacks, and can choose the wrong order."], "caution": "The crystal's structure or ground state is in some doubt; see the notes after the results.", "structure": {"cell": {"a": 3.679}, "sites": [["Ce", "1a", 0, 0, 0], ["Zn", "1b", 0.5, 0.5, 0.5]], "relaxed_in": "r²SCAN", "starting_structure": "a measured one from the Crystallography Open Database"}, "ground_state": {"method": "r²SCAN", "program": "dft", "energy_above_hull_meV_per_atom": 25, "magnetic_order": "antiferromagnetic"}, "notes_on_the_results": {"notes": ["The anisotropy is not settled, since the spins' response to spin–orbit coupling could not be solved.", "The remaining notes are on the crystal's structure and ground state.", "The crystal lies 25 meV per atom above another structure of this formula, one built by analogy in space group Pmma.", "In its magnetic order, a distortion strains the crystal by up to 2.8%, which is averaged out in the structure that is given."]}, "run_times": {"this_calculation": ["r²SCAN single point with force-theorem magnetic anisotropy, stopped by an error (4 atoms, 432 k-points, spin-polarised): 16 s on 16 vCPUs (AMD EPYC)."]}}